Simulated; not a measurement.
{"formula": "Y2Co17", "space_group": "R-3m", "property": "orbital make-up of the electronic states", "method": {"name": "r²SCAN, with Löwdin's projections of the states", "program": "our DFT code", "known_error": "In our tests on 61 crystals, our DFT code and VASP agreed within 0.05 eV on a centre and 1 point on a share nine times in ten, but another choice of orbitals often changes a share by 10 to 60% of itself, and typically moves a centre by 0.1 eV, or by 0.3 for an early metal's d and 0.7 for a metal's p."}, "notes": ["Our DFT code projects the states on free atoms' orbitals, made orthogonal by Löwdin's method, and our own script averages over energy, so counts and shares are approximate.", "A shell's centre is the mean energy of the middle 80% of its filled states, over all its element's atoms, and its marks are the means around their 10% and 90% points. Its count includes its share of the bonds, so a formally empty shell has one too.", "Energies are from the Fermi level, and states are counted down to −12 eV, or −17 for Y 4d. A shell may have gaps between its marks, so its centre is a mean and needn't be a level. Weight in a distant band can pull a mark far out, and the centre too.", "Densities of states are of both spins, and are converged to about 5%, except beside narrow peaks and in dips. Those at the Fermi level are averaged over about 0.1 eV, so beside a steep edge they take in its tail.", "The rest of the states lies in shells that aren't named, such as most elements' outer s, or in no orbital, as between the atoms. Most metals' empty p shells aren't projected on, so their neighbours' counts and shares take in part of that weight.", "The d shell of Y is wide enough to take in part of the neighbours' states, so its weight in the filled states and at the Fermi level can be too high.", "The remaining notes are on the crystal's structure and ground state.", "r²SCAN can give a metal moments that are too large, or that the real one lacks, and can choose the wrong order."], "structure": {"cell": {"a": 8.266, "c": 12.099}, "sites": [["Y", "6c", 0, 0, 0.3437], ["Co", "6c", 0, 0, 0.0943], ["Co", "9d", 0.5, 0, 0.5], ["Co", "18f", 0.2904, 0, 0], ["Co", "18h", 0.1653, 0.8347, 0.1774]], "relaxed_in": "r²SCAN", "starting_structure": "a calculated one from the Materials Project"}, "values": {"filled_shells": {"Y 4d": {"electrons_per_atom": 2.4, "centre_eV": -2.81, "lower_mark_eV": -5.4, "upper_mark_eV": -0.6}, "Co 3d": {"electrons_per_atom": 7.8, "centre_eV": -2.91, "lower_mark_eV": -4.9, "upper_mark_eV": -1.0}}, "states_at_the_fermi_level_per_eV_per_atom": 0.89, "mean_states_per_eV_per_atom_in_ranges_from_the_fermi_level": {"−1.5 to 0 eV": 0.8, "−0.3 to 0 eV": 0.76, "0 to 0.3 eV": 1.03, "0 to 1.5 eV": 1.17}, "shares_at_the_fermi_level_percent": {"Co 3d": 83, "Y 4d": 6, "the rest": 11}, "states_at_the_fermi_level_per_eV_per_atom_of_its_element": {"Y 4d": 0.53, "Co 3d": 0.82}}, "ground_state": {"method": "r²SCAN", "program": "our DFT code", "energy_above_hull_meV_per_atom": 0, "magnetic_order": "ferromagnetic"}, "notes_on_the_results": {"notes": ["Within 1.5 eV of the Fermi level the density of states, per eV and atom and averaged over about 0.1 eV, is highest (1.49) at +0.65 eV. It stays above half of that from −0.08 to +1.38 eV. Within 1.5 eV of the Fermi level it is lowest (0.54) at the upper end of that range."]}, "run_times": {"this_property": ["Our DFT code, r²SCAN single point with density of states (19 atoms, 6×6×6 k-mesh, 11×11×11 k-mesh for the density of states, spin-polarised): 87 s on 16 vCPUs (AMD EPYC)."]}}